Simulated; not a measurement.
{"formula": "FrAgMgS2", "space_group": "Cmme", "property": "spin–orbit splittings at the band edges", "method": {"name": "r²SCAN with spin–orbit coupling", "program": "dft", "known_error": "In our tests on 11 semiconductors with no atom heavier than tellurium, r²SCAN's split-off energies were typically 5% under the measured ones (in Carrier and Wei, arXiv:cond-mat/0403409), while its gaps are usually too narrow, and its spin splittings have had only one test against measurement (Sakano et al., arXiv:1205.3005)."}, "notes": ["The bands, and so the gap, were made self-consistent with spin–orbit coupling, with no atom moved.", "The crystal has an inversion, which with time reversal keeps every level twofold, so no band's spins are split.", "Coordinates of k are in the reciprocal axes of the conventional cell.", "The remaining notes are on the crystal's structure and ground state.", "Nearly all the compounds of Fr from which the hull is built are copies of like elements' compounds, so a missing competing phase is likelier than usual.", "r²SCAN+rVV10 puts Cu's and Ag's filled d levels too high, so such a compound's gap is typically 0.6 to 1.1 eV too narrow, and can close."], "structure": {"cell": {"a": 6.197, "b": 14.22, "c": 6.232}, "sites": [["Fr", "4g", 0, 0.25, 0.2273], ["Ag", "4c", 0, 0, 0], ["Mg", "4b", 0.25, 0, 0.5], ["S", "8m", 0, 0.1023, 0.6997]], "relaxed_in": "r²SCAN+rVV10", "starting_structure": "a guess, made by putting other elements into another crystal's structure, with its cell estimated from like compounds, by learned potentials and a fit to DFT's volumes"}, "values": {"r²SCAN_gap_without_the_coupling_eV": 2.75, "r²SCAN_gap_with_the_coupling_eV": 2.75, "valence_top_at": "near k = (0, 0.85, 0)", "conduction_bottom_at": "Γ", "valence_spin_splitting_meV": 0, "valence_spin_splitting_coefficient_α_eV_Å": 0, "conduction_spin_splitting_meV": 0, "conduction_spin_splitting_coefficient_α_eV_Å": 0}, "ground_state": {"method": "r²SCAN+rVV10", "program": "dft", "energy_above_hull_meV_per_atom": 0, "magnetic_order": "none"}, "notes_on_the_results": {"notes": ["Without the coupling, neither edge is a threefold level that lies clear of the other bands, so no split-off energy is given."]}, "run_times": {"this_property": ["r²SCAN single point, 2 runs (10 atoms): 7 s (36 k-points) and 14 s (144 k-points) on 4 vCPUs (AMD EPYC).", "r²SCAN single point with band energies, 2 runs (10 atoms, 36 k-points): 14 s (bands at 8 k-points) and 38 s (bands at 63 k-points) on 4 vCPUs.", "r²SCAN+SOC single point with band energies (10 atoms, 36 k-points, with a search for the band edges over many further k-points): 3.5 min on 16 vCPUs (Intel Xeon).", "Together these used 62 vCPU-minutes."]}}